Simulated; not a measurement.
{"formula": "CaPt3P", "space_group": "P4mm", "property": "orbital make-up of the electronic states", "method": {"name": "r²SCAN, with Löwdin's projections of the states", "program": "our DFT code", "known_error": "In our tests on 61 crystals, our DFT code and VASP agreed within 0.05 eV on a centre and 1 point on a share nine times in ten, but another choice of orbitals often changes a share by 10 to 60% of itself, and typically moves a centre by 0.1 eV, or by 0.3 for an early metal's d and 0.7 for a metal's p."}, "notes": ["Our DFT code projects the states on free atoms' orbitals, made orthogonal by Löwdin's method, and our own script averages over energy, so counts and shares are approximate.", "A shell's centre is the mean energy of the middle 80% of its filled states, over all its element's atoms, and its marks are the means around their 10% and 90% points. Its count includes its share of the bonds, so a formally empty shell has one too.", "Energies are from the Fermi level, and states are counted down to −12 eV, or −17 for P 3p. A shell may have gaps between its marks, so its centre is a mean and needn't be a level. Weight in a distant band can pull a mark far out, and the centre too.", "Densities of states are of both spins, and are converged to about 5%, except beside narrow peaks and in dips. Those at the Fermi level are averaged over about 0.1 eV, so beside a steep edge they take in its tail.", "The rest of the states lies in shells that aren't named, such as most elements' outer s, or in no orbital, as between the atoms. Most metals' empty p shells aren't projected on, so their neighbours' counts and shares take in part of that weight.", "The empty d shell of Ca is projected on for the shares, and not for the counts.", "The d shell of Ca is wide enough to take in part of the neighbours' states, so its weight at the Fermi level can be too high.", "These states are calculated without spin–orbit coupling, which would split Pt 5d."], "structure": {"cell": {"a": 4.013, "c": 5.423}, "sites": [["Ca", "1a", 0, 0, 0], ["Pt", "1b", 0.5, 0.5, 0.1406], ["Pt", "2c", 0.5, 0, 0.5049], ["P", "1b", 0.5, 0.5, 0.7335]], "relaxed_in": "r²SCAN", "starting_structure": "a calculated one, made by putting other elements into a structure from the Materials Project or the Crystallography Open Database and relaxing it with the learned potential PET-OMat"}, "values": {"filled_shells": {"Pt 5d": {"electrons_per_atom": 9.0, "centre_eV": -3.8, "lower_mark_eV": -6.2, "upper_mark_eV": -1.9}, "P 3p": {"electrons_per_atom": 3.6, "centre_eV": -5.83, "lower_mark_eV": -8.0, "upper_mark_eV": -1.5}}, "states_at_the_fermi_level_per_eV_per_atom": 0.5, "mean_states_per_eV_per_atom_in_ranges_from_the_fermi_level": {"−1.5 to 0 eV": 0.32, "−0.3 to 0 eV": 0.36, "0 to 0.3 eV": 0.55, "0 to 1.5 eV": 0.42}, "shares_at_the_fermi_level_percent": {"Pt 5d": 45, "P 3p": 19, "Ca 3d": 10, "the rest": 26}, "states_at_the_fermi_level_per_eV_per_atom_of_its_element": {"Ca 3d": 0.25, "Pt 5d": 0.37, "P 3p": 0.47}}, "ground_state": {"method": "r²SCAN", "program": "our DFT code", "energy_above_hull_meV_per_atom": 0, "magnetic_order": "none"}, "notes_on_the_results": {"notes": ["Within 1.5 eV of the Fermi level the density of states, per eV and atom and averaged over about 0.1 eV, is highest (0.60) at −1.45 eV. Within 1.5 eV of the Fermi level it is lowest (0.20) at −1.00 eV."]}, "run_times": {"this_property": ["Our DFT code, r²SCAN single point with density of states, 2 runs (5 atoms, 567 k-points, 3,072-point k-mesh for the density of states): 34 to 38 s each on 4 vCPUs (AMD EPYC).", "Of these, the runs added for the analysis of the shells (methods run: r²SCAN) used 2.5 vCPU-minutes.", "Of these, the runs added for the analysis of the Fermi level (methods run: r²SCAN) used 2.3 vCPU-minutes.", "A calculation may also rest on runs that weren't added for it."]}}